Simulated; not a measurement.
{"formula": "In2Ti2O7", "space_group": "C2/m", "property": "vacancy", "of": {"defect": "In vacancy", "charge": 0}, "method": {"name": "r²SCAN supercell, relaxed in a fixed cell", "program": "dft", "known_error": "In 25 pure metals the vacancy's energy was 0.3 eV from the measured one on average and up to 1.1 eV off, and five vacancies other than O's in compounds with a gap were 0.2 to 1.1 eV too low; no alloy or metallic compound was checked, and of magnetic compounds only two oxides, whose O vacancies were 0.3 and 0.9 eV too high."}, "notes": ["Those differ slightly, which adds to the error of any difference between the runs, and can by itself fail a check.", "It is in a supercell of 66 atoms that repeats every 10.4 Å.", "In the compound the chemical potential of In is at most its element's, and wherever it is lower, the vacancy costs less by as much.", "Only the neutral defect was calculated, though in a crystal with a gap a charged one may cost less.", "The remaining notes are on the crystal's structure and ground state.", "In a wide-gap oxide of Ti, V, Nb, Ta, Mo or W, the gap in r²SCAN is typically 0 to 15% below the measured edge of absorption, by our tests."], "structure": {"cell": {"a": 6.493, "b": 9.064, "c": 5.208, "beta": 100.72}, "sites": [["In", "4g", 0, 0.3117, 0], ["Ti", "4i", 0.2501, 0, 0.3994], ["O", "2c", 0, 0, 0.5], ["O", "4i", 0.429, 0, 0.7271], ["O", "8j", 0.2322, 0.1699, 0.2062]], "relaxed_in": "r²SCAN", "starting_structure": "a calculated one, made by putting other elements into a structure from the Materials Project or the Crystallography Open Database and relaxing it with the learned potential PET-OMat"}, "values": {"formation_energy_with_its_atom_put_in_its_element_eV": 8.8, "the_same_with_no_atom_moved_eV": 11.09, "element_as": "tetragonal In (space group I4/mmm)", "change_of_net_moment_muB": 1.0}, "ground_state": {"method": "r²SCAN", "program": "dft", "energy_above_hull_meV_per_atom": 33, "magnetic_order": "none"}, "notes_on_the_results": {"notes": ["Relaxing moves the nearest atoms: 6 O by between 0.01 Å inwards and 0.19 Å outwards. That counts only the distance from the site, and the whole move is up to 1.34 Å. The distances that shorten by 0.4 Å or more, to under 3.6 Å, are 1 O–O from 3.36 to 1.31 Å, 2 O–Ti from 4.30 to 3.00 Å, 2 O–O from 4.01 to 2.85 Å and 2 O–O from 4.56 to 3.47 Å.", "The crystal's gap in r²SCAN is 3.80 eV, and the vacancy leaves 1.0 electrons in it, about 0.4 eV above the valence band, and 1.0 electrons in it, about 0.8 eV above the valence band, and 1.0 empty states in it, about 2.0 eV above the valence band. Further empty levels lie down to about 0.2 eV under the conduction band, and further filled levels lie up to about 0.1 eV above the valence band.", "A learned potential (PET-OMat) gave DFT its first guess. It also pushed the atoms around this vacancy to look for other minima, and the lowest that it reached in that way led DFT to the form that counts. Such a search can miss a still lower one. Seven further starting structures for DFT had a new bond between two of the vacancy's anions, or one anion moved into the empty site. Those gave no clearly lower form. Also relaxed: the same site from a starting structure with bonded anions, 0.16 eV higher (its largest move is O's 1.41 Å, its shortest new contact is O–O at 1.30 Å and its highest filled level lies about 0.5 eV above the valence band); the same site from a starting structure with an anion in the empty site, 0.45 eV higher (its largest move is O's 1.74 Å, its shortest new contact is O–O at 1.33 Å and its highest filled level lies about 0.8 eV above the valence band); the same site from its first guess, 0.47 eV higher (its largest move is O's 1.17 Å and its shortest new contact is O–O at 1.33 Å); the same site from a starting structure with bonded anions, 0.54 eV higher; the same site from a starting structure with an anion in the empty site, 0.81 eV higher; the same site from a starting structure with bonded anions, 0.84 eV higher; the same site from the undistorted crystal, 0.91 eV higher; the same site from a starting structure with bonded anions, 1.55 eV higher."]}, "run_times": {"this_property": ["The learned potential PET-OMat, relaxations of a supercell with a vacancy (65 atoms, 1 defect position): 66 s on 16 vCPUs (Intel Xeon).", "r²SCAN relaxation in a fixed cell, 21 runs (8 k-points): from 44 s (66 atoms, 6 steps) to 6.5 min (65 atoms, spin-polarised, 17 steps) on 16 vCPUs, summing to 40 min.", "r²SCAN single point, 22 runs (65 atoms, spin-polarised): from 23 s to 1.9 min (both of those: 8 k-points) on 16 vCPUs (Intel Xeon), summing to 19 min.", "r²SCAN single point, 2 runs (11 atoms): 4 s (48 k-points) and 7 s (162 k-points) on 4 vCPUs (Intel Xeon 6975P-C).", "r²SCAN single point (65 atoms, 8 k-points, spin-polarised): 2.0 min on 16 vCPUs (Intel Xeon).", "Together these used 16 vCPU-hours.", "Its runs, timed or not, include those on the perfect crystal, but not any shared ones behind its element's energy."]}}